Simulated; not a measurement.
{"title": "Hydrogen abstraction by a radical, on α-cristobalite SiO₂(101) with 4.9 single silanols per nm²: first ZrCp(NMe₂)₃ binds at O–H and loses NMe₂ as HNMe₂; and in this step the radical O takes a hydrogen from the grafted group's NMe₂", "sort": "hydrogen abstraction by a radical", "process": "Steps of this sort occur in a plasma's half-cycle of atomic layer deposition. These molecules and this surface are one of many combinations that were calculated for comparison, and need not be a working process.", "equation": "O–Zr(C₅H₅)(NMe₂)₂* + O → O–Zr(C₅H₅)(NMe₂)(NMeCH₂)* + OH", "notation": "A star marks what is bound to the surface. The atoms before a grafted atom count the surface's hydrogens that its ligands have taken, and it may be bonded to more. Cp is cyclopentadienyl and NMe₂ is dimethylamido.", "surface": "α-cristobalite SiO₂(101) with 4.9 single silanols per nm², carrying the product of O–H* + ZrCp(NMe₂)₃ → O–Zr(C₅H₅)(NMe₂)₂* + HNMe₂. Its Zr atom is bonded to one O of the face's own", "molecules": ["ZrCp(NMe₂)₃, (cyclopentadienyl)tris(dimethylamido)zirconium", "O, oxygen atom"], "series": [{"series": "on several surfaces: first ZrCp(NMe₂)₃ binds at X–H and loses NMe₂ as HNMe₂; and in this step the radical O takes a hydrogen from the grafted group's NMe₂", "what_changes": "the surface", "here": "α-cristobalite SiO₂(101) with 4.9 single silanols per nm²"}, {"series": "on α-cristobalite SiO₂(101) with 4.9 single silanols per nm²: first M(C₅H₅)(NMe₂)₃ binds at O–H and loses NMe₂ as HNMe₂; and in this step the radical O takes a hydrogen from the grafted group's NMe₂", "what_changes": "the central atom M", "here": "Zr"}, {"series": "on α-cristobalite SiO₂(101) with 4.9 single silanols per nm²: first a precursor of Zr binds at O–H and loses NMe₂ as HNMe₂; and in this step the radical O takes a hydrogen from the grafted group's NMe₂", "what_changes": "the rest of the precursor", "here": "ZrCp(NMe₂)₃"}, {"series": "on α-cristobalite SiO₂(101) with 4.9 single silanols per nm²: first ZrCp(NMe₂)₃ binds at O–H and loses NMe₂ as HNMe₂; and in this step the radical R takes a hydrogen from the grafted group's NMe₂", "what_changes": "the radical R", "here": "O"}], "method": {"slab": "The slab was cut from the bulk crystal, with two sheets of tetrahedra. Its lowest layers are held at the bulk's places, and their cut bonds are capped with H. Its top was annealed with the learned potential PET-MAD-S 1.6, and r²SCAN+rVV10 then chose among several forms. The cell has r²SCAN+rVV10's own lattice constants. For this record DFT relaxed all but the 40 held atoms of the slab's 140 (ZrSi₃₂C₉H₃₂N₂O₆₄), in a periodic cell of 12.86 by 12.86 Å at 99° (1.63 nm²) that is 27.5 Å high. Any DFT that went into making the slab beforehand, as for its lattice constants, was done in our DFT code, another plane-wave PAW code.", "dft": "Plane-wave PAW DFT in VASP 6.6.1, with a cutoff of 500 eV, the Γ point alone, Gaussian smearing of 0.01 eV and a dipole correction. Each gas is one molecule in a box, at the same cutoff. The PAW datasets are VASP's C_GW_new, H_GW, N_GW_new, O_GW_new, Si and Zr_sv_GW, whose projectors are applied in real space on slabs. Structures were converged on r²SCAN+rVV10's own forces, to 0.03 eV/Å unless a doubt says otherwise, by our optimiser, in which a learned potential only chooses the next point. Each energy is then a single point from a fresh start, with its total moment held at a whole number. Where a closed shell on a slab had orbitals that polarise easily, or a narrow gap, a start with opposed moments was tried too, and a triplet if that won, if the gap was narrow or, in r²SCAN+rVV10, if one atom had filled and empty levels close together. A molecule with a small gap was tried at other total moments. Other methods began from r²SCAN+rVV10's moments, and on a slab kept an open shell's total. The lowest state is given, and that search can miss a lower one. The values in HSE06-D3(BJ), rev-vdW-DF2 and RPBE are such single points on r²SCAN+rVV10's structures, and not those methods' own minima or saddles. RPBE has no dispersion term, so can put a state that dispersion binds, as it does a large adsorbed molecule, far too high. Short launches in RPBE start each run, seed its spins, and print the charges of r²SCAN+rVV10's orbitals, which they then hold still. Their energies and forces, of which VASP can warn, aren't used.", "search": "The radical was set down by rule at the 2 most open sites, and the path was sought in DFT from there. A wider search, with a learned potential, gave no path that DFT followed without other bonds changing. Another path, or another reaction altogether, may exist.", "zero_point_terms": "They are harmonic, from the vibrations of 7 atoms at and around the reacting bonds, with all the others held. Each is for r²SCAN+rVV10's own states, and needn't suit a method whose value is between others. DFT's are from central differences of 0.03 Å, which soften the turning of an X–H, so that a free H₂'s or HF's reads up to about 200i cm⁻¹. "}, "known_errors": ["This sort of step hasn't been checked against measurements. Where 17 of our saddles' energies from the gas were set against experiments, mostly for small molecules on silicon and metals, r²SCAN+rVV10 was off by 0.38 eV on average (70% of their mean size), and too low in 16. On the same structures the error was 0.30 eV (55%) in rev-vdW-DF2, 0.28 eV (51%) in RPBE. These checks, and any counts of repeated searches, are from calculations in our DFT code, another code. On our DFT code's structures for 81 cases, VASP's barriers and energies differed from that code's by a mean 0.016 eV in r²SCAN+rVV10 (1.4% of their mean size), by 0.009 eV or less in HSE06-D3(BJ) and RPBE (under 1%), and by 0.031 eV in rev-vdW-DF2 (3%). In the 38 quickest of 64 cases that were repeated whole, r²SCAN+rVV10's values differed by a median 0.013 eV (1%). But three of those searches ended with another path or site, and had values up to fourfold, or 1.5 eV, apart.", "In our DFT code, a finer k-mesh moved barriers and reaction energies by under 0.01 eV on average (under 1%), and by 0.17 eV at most.", "Energies are electronic ones, extrapolated to no smearing, with no zero-point, thermal or entropy terms and no spin–orbit coupling. They hold for this slab and coverage, and the slab's size wasn't varied for this case."], "reacting_bonds": {"where_the_product's_search_began": "from a CH₃ bonded to one N and one Zr", "bonds_to_form": ["O141–H126"], "bonds_to_break": ["C123–H126"]}, "outcome": "No path for this step was found, so the barrier is unknown. One search ended thus: “The search hadn't ended after 192 DFT calculations.” The product is the lowest that a separate search with the potential found, relaxed by DFT.", "values": [{"quantity": "barrier", "definition": "No path was found.", "eV": null}, {"quantity": "reaction energy", "definition": "The energy of the products apart less that of the reactants apart. It's negative where the step releases energy.", "eV": {"r²SCAN+rVV10": -0.72, "HSE06-D3(BJ)": -0.55, "rev-vdW-DF2": -0.77, "RPBE": -0.77}, "agreement": "The slab's 3 methods with dispersion agree on the sign, and span 0.22 eV, or 31% of r²SCAN+rVV10's value. RPBE, without dispersion, has the same sign as r²SCAN+rVV10.", "zero_point_term_to_add_eV": {"r²SCAN+rVV10": -0.15}}], "notes": ["HSE06-D3(BJ)'s exact exchange is on VASP's coarser grid (PRECFOCK = Fast). "], "states": {"about": "All of these are r²SCAN+rVV10's, unless a key names another method. An atom's number is its place in the cell, and a bonded neighbour is any atom within about 1.3 times the sum of the covalent radii, which at a saddle can be a mere contact. Stiff vibrations are the harmonic ones above 1300 cm⁻¹, of the atoms around the reacting bonds alone. An atom's moment is that within its Voronoi cell. A slab's gap and edges are those of the whole thin slab at its k-points, surface states and underside included, so they aren't the material's own. Where a molecule has no bound empty level, its LUMO is a state of its box. The dipole is the whole cell's, and is positive where its positive end is on top. Bader's charges are from VASP's smooth valence density, in basins that critic2 found, and in tests lay up to 0.23 e from those of our DFT code (about 6% of Si's, and 10% of H's). Bader's charges are left out where their basins were doubtful, and on a slab with covalent bonds between like atoms, where their signs can mislead. Hirshfeld's are on another scale, and are usually several times smaller. ", "in_order": [{"state": "the surface before the step", "is": "a minimum", "lengths_Å": {"C123–H126": 1.1}, "stiff_vibrations_per_cm": [1431, 1450, 1511, 2948, 3009, 3025], "bonded_neighbours_Å": {"C123": "H126 1.10, H127 1.10, H128 1.10, N124 1.46, Zr112 2.77", "H126": "C123 1.10"}, "bader_charges_e": {"C123": 0.35, "H126": 0.05}, "hirshfeld_charges_e": {"C123": -0.08, "H126": 0.04}, "gap_eV": {"r²SCAN+rVV10": 4.05, "HSE06-D3(BJ)": 4.97}, "band_edges_from_the_vacuum_eV": {"r²SCAN+rVV10": {"highest_filled": -5.35, "lowest_empty": -1.3}, "HSE06-D3(BJ)": {"highest_filled": -5.95, "lowest_empty": -0.98}}, "dipole_e_Å": 0.49}, {"state": "the arriving gas", "is": "an atom of O", "bonded_neighbours_Å": {"O141": "none"}, "bader_charges_e": {"O141": 0.0}, "hirshfeld_charges_e": {"O141": 0.0}, "moments_muB": {"molecule": 2.0, "O141": 2.0}}, {"state": "the surface after the step", "is": "a minimum", "stiff_vibrations_per_cm": [1482, 3098, 3213], "bonded_neighbours_Å": {"C123": "H127 1.09, H128 1.09, N124 1.36, Zr112 2.72"}, "hirshfeld_charges_e": {"C123": -0.07}, "moments_muB": {"cell": 1.0, "C123": 0.46, "Zr112": 0.17, "N124": 0.13}, "gap_eV": {"r²SCAN+rVV10": 1.43, "HSE06-D3(BJ)": 2.13}, "band_edges_from_the_vacuum_eV": {"r²SCAN+rVV10": {"highest_filled": -3.67, "lowest_empty": -2.24}, "HSE06-D3(BJ)": {"highest_filled": -4.02, "lowest_empty": -1.89}}, "dipole_e_Å": 0.46}, {"state": "the leaving gas", "is": "a molecule of HO", "lengths_Å": {"O141–H126": 0.97}, "stiff_vibrations_per_cm": [3688], "bonded_neighbours_Å": {"H126": "O141 0.97", "O141": "H126 0.97"}, "bader_charges_e": {"H126": 0.6, "O141": -0.6}, "hirshfeld_charges_e": {"H126": 0.16, "O141": -0.16}, "moments_muB": {"molecule": 1.0, "O141": 0.95}, "homo_lumo_gap_eV": {"r²SCAN+rVV10": 2.33, "HSE06-D3(BJ)": 4.09}}]}, "structures": {"about": "Positions in Å of the reacting groups and the atoms that hold them, with the vacuum along +z. The slab is periodic in its plane, so two bonded atoms may be printed a cell apart. The minima and saddles are r²SCAN+rVV10's.", "the surface before the step": "Zr112 1.28 11.38 15.89; C123 -1.37 12.15 15.60; N124 -0.66 11.17 16.42; H126 -2.09 11.67 14.92; H127 -1.90 12.89 16.20; H128 -0.66 12.71 14.96", "the surface after the step": "Zr112 1.19 11.34 15.84; C123 -1.40 12.13 15.61; N124 -0.83 11.12 16.32; H127 -0.89 13.09 15.56; H128 -2.31 11.99 15.05"}, "run_times": ["search for the lowest product with the learned potential PET-MAD and D3(BJ), 2 runs (141 to 150 atoms): 724 to 1,082 s each on 16 vCPUs (AMD EPYC).", "first guesses at the step's saddles with the learned potential PET-MAD and D3(BJ) (150 atoms): 723 s on 16 vCPUs (AMD EPYC).", "relaxations with a learned potential, and not DFT (140 atoms): 39 s on one shared H100.", "checks of the proposed structures with the learned potential PET-MAD and D3(BJ) (150 atoms): 91 s on 8 vCPUs (Intel Xeon).", "r²SCAN+rVV10 relaxation in VASP, with the learned potential PET-MAD choosing the steps (112 atoms): 765 s on 16 vCPUs (AMD EPYC).", "r²SCAN+rVV10 single point in VASP, after a rough start in RPBE, 15 runs (112 to 140 atoms): 283 to 1,208 s each on 32 vCPUs (AMD EPYC, Intel Xeon).", "r²SCAN+rVV10 relaxation of a molecule in VASP, with the learned potential PET-MAD choosing the steps, 3 runs (1 to 38 atoms): 120 to 7,371 s each on 8 vCPUs (AMD EPYC).", "r²SCAN+rVV10 single point of a molecule in VASP, after a rough start in RPBE, 3 runs (1 to 38 atoms): 371 to 774 s each on 8 vCPUs (AMD EPYC).", "r²SCAN+rVV10 relaxation in VASP, with the learned potential PET-MAD choosing the steps, 14 runs (139 to 140 atoms): 558 to 3,887 s each on 32 vCPUs (AMD EPYC, Intel Xeon).", "r²SCAN+rVV10 search for saddles and their ends in VASP, with the learned potential PET-MAD choosing the steps (141 atoms): 86,528 s on 32 vCPUs (AMD EPYC).", "rev-vdW-DF2 single point of a molecule in VASP, after a rough start in RPBE, 2 runs (1 to 2 atoms): 172 to 205 s each on 8 vCPUs (AMD EPYC).", "RPBE single point of a molecule in VASP, after a rough start in RPBE, 2 runs (1 to 2 atoms): 95 to 118 s each on 8 vCPUs (AMD EPYC).", "HSE06-D3(BJ) single point of a molecule in VASP, after a rough start in RPBE, 2 runs (1 to 2 atoms): 85 to 144 s each on 8 vCPUs (AMD EPYC).", "rev-vdW-DF2 single point in VASP, after a rough start in RPBE, 4 runs (139 to 140 atoms): 500 to 943 s each on 16 vCPUs (AMD EPYC).", "RPBE single point in VASP, after a rough start in RPBE, 4 runs (139 to 140 atoms): 460 to 761 s each on 16 vCPUs (AMD EPYC, Intel Xeon).", "HSE06-D3(BJ) single point in VASP, after a rough start in RPBE, 4 runs (139 to 140 atoms): 1,659 to 2,256 s each on 32 vCPUs (AMD EPYC, Intel Xeon).", "r²SCAN+rVV10 force constants by finite differences in VASP, 4 runs (139 to 140 atoms): 3,306 to 6,096 s each on 32 vCPUs (AMD EPYC).", "r²SCAN+rVV10 force constants by finite differences in VASP, 2 runs (1 to 2 atoms): 680 to 1,395 s each on 8 vCPUs (AMD EPYC).", "search for the step's paths with the learned potential PET-MAD and D3(BJ) (141 atoms): 8,550 s on 16 vCPUs (AMD EPYC)."]}